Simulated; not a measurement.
{"formula": "SnSb2O3Br2", "space_group": "P2_1/m", "property": "electric field gradients and quadrupole couplings", "method": {"name": "r²SCAN+rVV10", "program": "dft", "known_error": "In our tests on 74 crystals, 83 quadrupole couplings of various elements lay typically 10% from the measured ones, and within 25% four times in five, though small ones can be far off."}, "notes": ["The gradients are for atoms at rest. Vzz is the tensor's principal value of largest size. A coupling is the size of eQVzz/h, for the isotope's tabulated quadrupole moment Q (Stone, IAEA, INDC(NDS)-0833, 2021). A site's number counts its element's sites in the structure's order.", "Spin–orbit coupling is left out, which can move the gradients at and beside Sn and Sb. In our tests it moved some heavy elements' by next to nothing, and Bi's in Bi₂Se₃ by over half.", "The remaining notes are on the crystal's structure and ground state.", "The gap in r²SCAN+rVV10 is typically 20 to 30% too narrow, by our tests."], "values": {"sites": {"Sn": {"Vzz_1e21_V_per_m2": -19.6, "asymmetry": 0.43}, "Sb": {"Vzz_1e21_V_per_m2": -39.3, "asymmetry": 0.33, "isotope": "121Sb", "quadrupole_coupling_size_MHz": 515, "highest_NQR_line_MHz": 151}, "O1": {"Vzz_1e21_V_per_m2": 10.1, "asymmetry": 0.73, "isotope": "17O", "quadrupole_coupling_size_MHz": 6.28, "highest_NQR_line_MHz": 1.74}, "O2": {"Vzz_1e21_V_per_m2": -8.81, "asymmetry": 0.21, "isotope": "17O", "quadrupole_coupling_size_MHz": 5.45, "highest_NQR_line_MHz": 1.62}, "Br1": {"Vzz_1e21_V_per_m2": 13.0, "asymmetry": 0.63, "Vzz_axis": "at 12° to its shortest bond (to Sn)", "isotope": "79Br", "quadrupole_coupling_size_MHz": 97.1, "highest_NQR_line_MHz": 51.7}, "Br2": {"Vzz_1e21_V_per_m2": 6.66, "asymmetry": 0.78, "Vzz_axis": "at 46° to its shortest bond (to Sn)", "isotope": "79Br", "quadrupole_coupling_size_MHz": 49.7, "highest_NQR_line_MHz": 27.3}}}, "structure": {"cell": {"a": 6.336, "b": 7.781, "c": 8.226, "beta": 108.36}, "sites": [["Sn", "2e", 0.0937, 0.25, 0.0656], ["Sb", "4f", 0.3842, 0.0278, 0.7954], ["O", "2e", 0.532, 0.25, 0.8209], ["O", "4f", 0.3244, 0.0615, 0.0257], ["Br", "2e", 0.3626, 0.25, 0.4035], ["Br", "2e", 0.9736, 0.25, 0.6861]], "relaxed_in": "r²SCAN+rVV10", "starting_structure": "a calculated one from the Open Quantum Materials Database"}, "ground_state": {"method": "r²SCAN+rVV10", "program": "dft", "energy_above_hull_meV_per_atom": 77, "magnetic_order": "none"}, "notes_on_the_results": {"notes": ["By Löwdin's projections, Br1's p orbital along the axis of Vzz holds 1.71 electrons, and the two across it 1.87 each on average; Br2's p orbital along the axis of Vzz holds 1.76 electrons, and the two across it 1.82 each on average. These counts move charge from anions to cations, so they compare only between sites with like neighbours, and to about 0.03 electron. In our tests an imbalance of under 0.2 electron followed the gradient poorly.", "The remaining notes are on the crystal's structure and ground state.", "The crystal's relaxation began in space group P-1 with 16 atoms in the primitive cell, and ended within 0.03 Å of the higher symmetry of space group P2_1/m."]}, "run_times": {"this_property": ["r²SCAN+rVV10 single point with electric field gradients (16 atoms, 120 k-points): 14 s on 16 vCPUs (AMD EPYC).", "r²SCAN+rVV10 single point (16 atoms, 120 k-points): 25 s on 16 vCPUs (Intel Xeon).", "Together these used 10 vCPU-minutes."]}}